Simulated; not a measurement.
{"material": "amorphous SiO₂/largely crystalline HfO₂ with an oxide layer of 75% Na and 25% Ga", "family": "dipole layers between amorphous silica and largely crystalline hafnia", "design": {"dopant": "Ga", "codopant": "Na", "share": 75}, "added_cations_1e14_per_cm2": {"Ga": 1.81, "Na": 5.44}, "method": "Learned potentials made this structure. NEP89 quenched the two films, and PET-MAD relaxed them, and then, with every mass set to 25 u, melted the middle of the stack at 5000 K, held it at 3200 K for 4.5 ps, cooled it to 1400 K in 9 ps and then to 100 K, and relaxed it. r²SCAN at 500 eV (PAW, Γ point, dipole correction) then relaxed it for up to 12 steps, towards 0.12 eV/Å. Atoms tagged 0 stayed where the potentials put them, and those tagged 2 moved as one body. The undoped stacks' and crystalline oxides' values were calculated beforehand in the DFT code, with the same PAW files. A threshold shift is the vacuum step of a blank, which is the same stack with a layer of HfO₂, less this stack's.", "check_against_measurements": "This method missed its check: for six elements, differences between mean shifts were 0.32 V off, where 0.25 was allowed and predicting no change gives 0.44. That supports a large change's direction, and not its size. The other quantities are unchecked. No measured shift was compared for Ga. No measured shift was compared for Na.", "limits": "There is no silicon channel, gate metal or fixed charge, and the layer was put at the interface by hand. The potentials have no explicit long-range electrostatics. PET-MAD's energies favour large dipoles more than r²SCAN's do, so it probably exaggerates differences between layers. The slab's free faces can set its gap. The melt's height is fixed by an assumed volume for each oxide, which the added thickness mostly repeats.", "note": "This is one small glass. Its step scatters from glass to glass by 0.6 to 1.2 V, depending on the layer, so only the mean of many is a prediction. A state's shares are as the DFT code divides it among the atoms, and another division would give other shares.", "zero_of_the_shifts": "The blank only adds HfO₂ to HfO₂, which should shift nothing, yet its vacuum step lies 0.26 ± 0.05 V from that of the stack with no layer, for an unknown cause. So the zero of these shifts is unsure by about that much, and those from the blank were mostly more negative than the measured ones.", "threshold_shift_of_all_cells_V": {"mean": -1.174, "standard_error": 0.081, "cells": 125, "mean_from_the_stack_with_no_layer": -0.91}, "r2SCAN": {"vacuum_step_hafnia_less_silica_eV": 0.148, "slab_gap_eV": 3.62, "highest_filled_state_shares": {"O": 0.95, "Si": 0.0, "Hf": 0.04, "Na": 0.0, "Ga": 0.0}, "lowest_empty_state_shares": {"O": 0.6, "Si": 0.13, "Hf": 0.06, "Na": 0.06, "Ga": 0.15}, "threshold_shift_V": -2.093, "largest_force_left_eV_per_angstrom": 0.23, "dopants": {"Ga": {"effective_coordination_number": 3.9, "oxygen_bond_angstrom": 1.876, "share_of_its_oxygens_on_Si": 0.62, "share_of_its_oxygens_on_Hf": 0.5}, "Na": {"effective_coordination_number": 4.84, "oxygen_bond_angstrom": 2.447, "share_of_its_oxygens_on_Si": 0.41, "share_of_its_oxygens_on_Hf": 0.78}}, "Si_O_Si_bridges": 42, "oxygens_on_one_Si": 12, "O_O_bonds": 0}, "structure_from_the_learned_potentials": {"cell_angstrom": [10.5, 10.5, 28.0], "elements": "O O O O O Si Si O Si Si Si Si O O O O O O Si O O O Si O Si Si O Si Si O O O O O O Si O O O O Si O O O O Si Si Si O O O Si Si Si O O O O O O O Si O O O Si O O Si Si O O Hf Hf O Hf Hf O Hf O O O O O Hf O O O O Hf O O Hf Hf Hf Hf Hf O Hf O O Hf Hf O O O O O O O O Hf O O Hf O Hf O O O O O Hf O O Hf O O O O O Hf O O O O Hf O Hf O O O Hf O Na Na O Na O O O Ga Na O Ga O Na Na", "tags": "11100010101011010011110001001100010111001110101101010011110111000111000021212112221112111112212111112221211122222222222121111112212221112112122211111111111111", "positions_angstrom": [[7.068, 7.335, 12.424], [1.386, 7.952, 9.7], [10.459, 8.63, 12.123], [3.056, 2.138, 5.216], [9.836, 2.84, 7.508], [6.588, 8.017, 8.465], [10.392, 4.509, 15.635], [6.633, 6.939, 7.261], [2.372, 9.29, 9.847], [5.746, 5.693, 6.773], [6.145, 3.539, 12.449], [9.728, 3.36, 5.954], [9.056, 9.723, 10.431], [3.313, 0.871, 12.6], [7.892, 8.933, 8.31], [1.497, 10.493, 10.403], [4.562, 0.267, 6.383], [6.863, 2.815, 7.448], [6.3, 6.455, 11.355], [1.801, 2.534, 11.601], [7.302, 0.828, 9.498], [6.642, 7.158, 9.878], [1.737, 2.535, 6.049], [1.404, 1.349, 7.125], [3.181, 6.99, 6.628], [1.908, 6.51, 9.13], [0.522, 5.616, 8.458], [4.098, 9.515, 7.25], [9.495, 9.916, 12.007], [4.357, 9.113, 13.289], [2.936, 9.624, 8.401], [5.341, 8.984, 8.139], [10.031, 4.957, 6.079], [10.266, 0.884, 12.08], [1.696, 6.51, 6.227], [0.88, 1.356, 10.978], [3.568, 9.164, 10.905], [2.621, 7.104, 12.574], [3.284, 7.019, 8.263], [5.412, 4.876, 8.134], [4.2, 10.153, 12.049], [0.256, 1.977, 9.628], [4.702, 6.281, 11.445], [1.871, 3.975, 6.818], [7.088, 2.366, 11.748], [6.883, 3.196, 5.854], [3.196, 5.833, 11.726], [3.11, 2.528, 12.665], [3.531, 8.483, 6.127], [2.865, 4.544, 12.625], [0.426, 2.668, 5.094], [3.305, 7.999, 13.883], [5.512, 3.273, 8.249], [0.095, 1.511, 8.081], [0.212, 5.526, 12.313], [0.948, 5.582, 14.862], [2.445, 5.594, 10.313], [10.1, 3.531, 14.336], [6.562, 4.777, 5.724], [5.511, 0.296, 11.322], [8.333, 9.895, 13.106], [8.416, 10.267, 9.057], [9.449, 0.382, 7.983], [4.343, 6.039, 6.048], [8.344, 2.953, 5.246], [6.322, 1.495, 10.589], [5.493, 2.616, 9.724], [1.852, 8.421, 14.42], [0.892, 5.282, 6.919], [4.426, 1.811, 6.006], [4.299, 2.592, 7.43], [5.72, 2.302, 5.158], [7.54, 1.974, 22.476], [0.542, 10.108, 17.882], [2.287, 0.83, 22.896], [0.638, 3.234, 18.744], [4.039, 1.98, 22.476], [6.917, 8.205, 15.462], [7.535, 8.946, 18.735], [2.284, 6.084, 22.904], [0.536, 3.233, 20.897], [9.287, 8.523, 22.845], [5.886, 4.711, 19.185], [6.075, 7.584, 18.322], [3.968, 8.489, 18.774], [5.792, 0.83, 22.899], [4.64, 2.982, 12.253], [9.581, 9.625, 16.506], [4.442, 9.31, 16.961], [5.375, 7.318, 16.426], [5.625, 9.843, 19.296], [0.534, 5.759, 21.089], [4.035, 7.234, 22.474], [9.544, 7.669, 16.45], [9.287, 9.891, 21.367], [5.833, 3.581, 15.942], [7.61, 5.141, 18.085], [3.98, 4.016, 16.706], [5.425, 0.508, 17.45], [4.092, 7.013, 14.847], [9.284, 6.082, 22.907], [0.536, 1.976, 22.477], [5.788, 9.895, 21.371], [9.338, 7.487, 14.38], [5.786, 6.086, 22.903], [2.271, 9.614, 19.093], [5.21, 2.102, 18.559], [2.216, 4.576, 19.298], [7.539, 0.508, 21.079], [5.786, 3.272, 22.851], [9.288, 3.268, 22.859], [2.286, 9.897, 21.367], [2.284, 8.525, 22.84], [0.536, 8.485, 20.887], [7.537, 7.231, 22.476], [0.536, 0.512, 21.081], [9.286, 4.641, 21.384], [7.546, 3.231, 20.898], [5.783, 8.526, 22.846], [6.311, 5.519, 16.431], [4.037, 8.486, 20.887], [1.521, 0.625, 16.347], [2.651, 2.206, 16.208], [8.496, 7.158, 18.1], [2.522, 2.329, 18.205], [0.531, 7.221, 13.396], [4.687, 1.688, 15.872], [7.542, 8.48, 20.889], [4.036, 5.758, 21.091], [3.762, 6.853, 17.799], [4.04, 0.512, 21.083], [5.787, 4.646, 21.381], [2.289, 3.271, 22.851], [6.729, 4.859, 11.598], [9.36, 4.441, 19.105], [0.861, 3.673, 16.66], [0.535, 7.233, 22.473], [7.362, 3.326, 17.133], [4.064, 3.711, 18.758], [9.286, 0.825, 22.897], [7.28, 0.033, 17.493], [7.539, 5.758, 21.09], [2.284, 4.644, 21.38], [4.039, 3.234, 20.894], [9.572, 7.387, 10.273], [0.235, 6.939, 19.243], [10.368, 1.488, 18.428], [2.277, 6.204, 16.499], [9.379, 9.644, 19.263], [9.275, 5.374, 16.381], [2.379, 2.776, 14.133], [7.698, 8.304, 13.854], [8.896, 4.054, 12.448], [6.448, 3.714, 14.006], [1.144, 4.281, 13.401], [0.742, 7.852, 17.324], [7.983, 1.881, 18.932], [9.846, 0.93, 15.126]]}, "structure_after_r2SCAN": {"cell_angstrom": [10.5, 10.5, 28.0], "elements": "O O O O O Si Si O Si Si Si Si O O O O O O Si O O O Si O Si Si O Si Si O O O O O O Si O O O O Si O O O O Si Si Si O O O Si Si Si O O O O O O O Si O O O Si O O Si Si O O Hf Hf O Hf Hf O Hf O O O O O Hf O O O O Hf O O Hf Hf Hf Hf Hf O Hf O O Hf Hf O O O O O O O O Hf O O Hf O Hf O O O O O Hf O O Hf O O O O O Hf O O O O Hf O Hf O O O Hf O Na Na O Na O O O Ga Na O Ga O Na Na", "tags": "11100010101011010011110001001100010111001110101101010011110111000111000021212112221112111112212111112221211122222222222121111112212221112112122211111111111111", "positions_angstrom": [[7.301, 7.246, 12.412], [1.379, 7.983, 9.693], [10.577, 8.796, 12.1], [3.056, 2.138, 5.216], [9.836, 2.84, 7.508], [6.588, 8.017, 8.465], [10.703, 4.682, 15.565], [6.633, 6.939, 7.261], [2.356, 9.327, 9.854], [5.746, 5.693, 6.773], [6.296, 3.518, 12.482], [9.728, 3.36, 5.954], [9.091, 9.765, 10.408], [3.365, 0.947, 12.486], [7.892, 8.933, 8.31], [1.539, 10.587, 10.363], [4.562, 0.267, 6.383], [6.863, 2.815, 7.448], [6.402, 6.43, 11.362], [1.84, 2.64, 11.609], [7.298, 0.842, 9.436], [6.672, 7.163, 9.88], [1.737, 2.535, 6.049], [1.404, 1.349, 7.125], [3.181, 6.99, 6.628], [1.909, 6.538, 9.145], [0.522, 5.616, 8.458], [4.098, 9.515, 7.25], [9.563, 10.034, 11.951], [4.471, 9.192, 13.25], [2.936, 9.624, 8.401], [5.341, 8.984, 8.139], [10.031, 4.957, 6.079], [10.313, 0.991, 12.035], [1.696, 6.51, 6.227], [0.935, 1.46, 10.955], [3.548, 9.18, 10.906], [2.746, 7.181, 12.589], [3.284, 7.019, 8.263], [5.412, 4.876, 8.134], [4.233, 10.195, 11.998], [0.316, 2.047, 9.588], [4.802, 6.335, 11.494], [1.871, 3.975, 6.818], [7.12, 2.309, 11.73], [6.883, 3.196, 5.854], [3.289, 5.902, 11.737], [3.191, 2.609, 12.67], [3.531, 8.483, 6.127], [2.883, 4.606, 12.598], [0.426, 2.668, 5.094], [3.438, 8.094, 13.892], [5.512, 3.273, 8.249], [0.095, 1.511, 8.081], [0.228, 5.785, 12.192], [1.155, 5.767, 14.731], [2.523, 5.674, 10.324], [10.258, 3.724, 14.296], [6.562, 4.777, 5.724], [5.538, 0.268, 11.226], [8.378, 10.0, 13.016], [8.416, 10.266, 9.05], [9.449, 0.382, 7.983], [4.343, 6.039, 6.048], [8.344, 2.953, 5.246], [6.347, 1.5, 10.563], [5.489, 2.622, 9.718], [1.993, 8.589, 14.39], [0.892, 5.282, 6.919], [4.426, 1.811, 6.006], [4.299, 2.592, 7.43], [5.72, 2.302, 5.158], [7.872, 2.191, 22.354], [0.861, 10.292, 17.816], [2.619, 1.047, 22.773], [0.967, 3.422, 18.664], [4.371, 2.198, 22.353], [6.945, 8.34, 15.288], [7.845, 9.132, 18.59], [2.616, 6.301, 22.781], [0.868, 3.451, 20.774], [9.619, 8.741, 22.722], [6.206, 4.904, 19.051], [6.368, 7.775, 18.198], [4.247, 8.626, 18.675], [6.123, 1.047, 22.776], [4.736, 3.071, 12.322], [9.895, 9.766, 16.42], [4.662, 9.417, 16.856], [5.596, 7.36, 16.36], [5.921, 10.078, 19.149], [0.866, 5.976, 20.966], [4.366, 7.451, 22.351], [9.95, 7.831, 16.387], [9.619, 10.109, 21.244], [6.113, 3.584, 16.05], [7.962, 5.3, 17.991], [4.234, 4.21, 16.579], [5.674, 0.602, 17.306], [4.216, 7.092, 14.841], [9.616, 6.299, 22.784], [0.868, 2.194, 22.354], [6.12, 10.112, 21.248], [9.459, 7.598, 14.332], [6.118, 6.303, 22.78], [2.59, 9.818, 18.992], [5.632, 2.465, 18.063], [2.527, 4.818, 19.164], [7.871, 0.726, 20.956], [6.118, 3.489, 22.728], [9.619, 3.486, 22.736], [2.618, 10.115, 21.244], [2.615, 8.742, 22.717], [0.868, 8.702, 20.764], [7.869, 7.448, 22.353], [0.868, 0.729, 20.958], [9.618, 4.858, 21.261], [7.878, 3.449, 20.775], [6.115, 8.743, 22.723], [6.626, 5.611, 16.301], [4.369, 8.703, 20.764], [1.81, 0.794, 16.3], [2.951, 2.36, 16.115], [8.824, 7.374, 17.979], [2.862, 2.527, 18.16], [0.688, 7.401, 13.348], [4.902, 1.769, 15.707], [7.873, 8.698, 20.766], [4.368, 5.975, 20.968], [4.039, 6.94, 17.774], [4.372, 0.729, 20.96], [6.118, 4.863, 21.258], [2.62, 3.488, 22.728], [6.789, 4.848, 11.606], [9.723, 4.687, 18.995], [1.174, 3.877, 16.583], [0.867, 7.45, 22.35], [7.835, 3.528, 17.045], [4.348, 3.972, 18.635], [9.617, 1.042, 22.774], [7.524, 0.166, 17.257], [7.87, 5.975, 20.967], [2.616, 4.862, 21.257], [4.37, 3.451, 20.771], [9.571, 7.172, 10.565], [0.589, 7.102, 19.151], [10.689, 1.692, 18.308], [2.603, 6.185, 16.411], [9.661, 9.88, 19.131], [9.554, 5.559, 16.26], [2.507, 2.801, 14.133], [7.824, 8.44, 13.77], [8.302, 5.404, 14.058], [6.646, 3.717, 14.037], [1.065, 4.422, 13.129], [1.126, 8.02, 17.265], [8.305, 2.039, 18.788], [10.149, 1.188, 15.14]]}, "run_times": ["melt and quench of 2 cells with the learned potential PET-MAD, 64 runs (158 atoms): 2,685 to 6,241 s each on 4 vCPUs (AMD EPYC, Intel Xeon).", "r²SCAN relaxation, 125 runs (158 atoms): 138 to 780 s each on 16 vCPUs (AMD EPYC, Intel Xeon).", "HSE06 single point, 4 runs (158 atoms): 514 to 1,085 s each on 16 vCPUs (AMD EPYC, Intel Xeon)."]}